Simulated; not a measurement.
{"property": "formation energy and charge levels of a defect in a 2D semiconductor or insulator", "host": "monolayer ZrSe₂ (1T)", "formula": "ZrSe2", "defect": "Cl on a site of Se", "symbol": "Cl_Se", "series": ["Atoms on a site of Se, in monolayer ZrSe₂, with what is put in changing", "Monolayers with Cl on the site of an anion, with the host changing"], "method": "Plane-wave PAW DFT in our DFT code, on a free-standing monolayer that repeats only in its plane, with no symmetry and no vibrations. r²SCAN+rVV10 made 42 rough relaxations in a cell of 36 sites at one k-point, from different sites, remade bonds, random moves and net spins, and from the lowest neutral shapes among 120 relaxations in the learned potential PET-MAD and in another. r²SCAN+rVV10 relaxed the lowest few at each charge in the main cell of 108 sites at Γ, and HSE06, which has no dispersion here, relaxed the lowest few of those, and each charge's shape at the next. r²SCAN+rVV10 also tried HSE06's lowest. rev-vdW-DF2 relaxed only r²SCAN+rVV10's lowest, or failing that HSE06's. Each of these three functionals has its own lattice, which is held. Forces were brought under 0.025 eV/Å. The charges from −2 to +2 were tried. The screened hybrid is a single point on HSE06's structure. It is r²SCAN with a share of exact exchange that follows the sheet's calculated screening, from 7% at short range to 100% at long range. Spin–orbit coupling is only in the values that name it, which are single points with any moment along the normal. Each listed charge's lowest state in the main cell was tested by our DFT code's search for lower electronic states. A charged cell is corrected to a lone defect by our own form of the dielectric-slab correction (after Komsa and others, Phys. Rev. X 4, 031044), with r²SCAN+rVV10's static polarisabilities and the far atoms' potentials.", "lab_check_and_known_error": "This kind missed its lab check for levels, sites and ionisation energies, and passed it for the type of doping. The levels were measured by tunnelling in Mo and W dichalcogenides on substrates, while these sheets are free, and are themselves uncertain by 0.1 to 0.35 eV. With spin–orbit shifts added, HSE06's one-electron levels missed 21 measured depths by 0.30 eV on average (14% of the gap, against a mark of 10%), mostly by being shallower, and ordered 87% of clearly different pairs rightly. Its charge transition levels missed 12 by 0.29 eV (15%), the screened hybrid's by 0.27 (14%), and both ordered only 55% rightly. HSE06 had the measured type of doping in 24 of 26 cases, and the site, shape or spin in 10 of 14, some of them measured on thicker crystals, and two hosts' ionisation energies missed by 3% on average. Before doubtful measurements were set aside those were 25 of 29, 10 of 15 and, for three hosts, 6%. No formation energy was checked against a measurement. In r²SCAN+rVV10, and mostly in Mo and W dichalcogenides, a cell about twice as large moved formation energies and levels by 0.02 eV on average (under 1% of the mean energy or gap), though a shallow carrier's can move by 0.2. In that functional VASP repeated 49 formation energies to 0.02 eV on average (0.7% of their mean size), and 99 levels to under 0.01 eV (0.3% of the gap). In 59 cases from across this kind, a search with three times the starts found an HSE06 state that was over 0.1 eV lower (4% of a typical gap) at 10 of 195 charges, by up to 0.85 eV, though at none in a Mo or W dichalcogenide.", "definitions": "A defect counts as named while its guests stay near their sites and no other atom leaves its own by most of a bond. Other defects of the same atoms, such as swaps, weren't searched in full. Charge transition levels are thermodynamic, between the lowest shapes and spins found at each charge, and include the weakly screened energy of charging a sheet in vacuum. Of the band gaps, only the screened hybrid's and G₀W₀'s have that energy too, so a level just beyond another method's edge (a negative depth) can be inside a free sheet's gap. The screened hybrid's depths can be a few tenths of an eV too large, as its gap is mostly wider than G₀W₀'s and lacks spin–orbit coupling. A substrate or a dielectric would narrow the gap, and make donors and acceptors shallower. A carrier spreads over the cell if its mean weight on the outer half of the atoms is over 60% of that on all. A charge that is only such a carrier isn't counted, and a method that doesn't hold a charge has no value for its levels. A defect that is positive at mid-gap acts as a donor, and one that is negative as an acceptor, while a neutral one may still be a deep trap. There two charges are given where a level lies within 0.1 eV, and a neutral defect's spread carrier counts as given up. The screening length is 2π times the in-plane polarisability. One-electron levels are Kohn–Sham eigenvalues above that method's valence band, aligned by the far atoms with no charge correction. They're among the ten bands on either side of the last filled one, less those that spread over the cell. Without spin or spin–orbit coupling each holds two electrons. HSE06's solid reservoirs have r²SCAN+rVV10's cells, which are scaled to its own minimum unless they hold layers, chains or molecules. In a limit that is rich in one of the host's elements, the monolayer sets the other's, and no further compound is considered. A method in which the monolayer is unstable against its elements has no such limits. Heights count from the bent sheet, and nearest atoms are in Å from the defect's middle, with z along the normal. Moments are Hirshfeld's. A small v is a vacancy.", "notes": ["At the charge +2, r²SCAN+rVV10 didn't hold a further hole at the defect.", "At the charge -1, r²SCAN+rVV10 didn't hold a further electron at the defect.", "At the charge -2, r²SCAN+rVV10 didn't hold a further electron at the defect."], "host_values": {"lattice_constants_Å": {"HSE06": [3.792], "r²SCAN+rVV10": [3.793], "rev-vdW-DF2": [3.777]}, "bonds_in_HSE06_Å": {"Zr–Se": [2.69]}, "band_gap_eV": {"HSE06": 1.21, "screened hybrid": 1.82, "r²SCAN+rVV10": 0.84, "rev-vdW-DF2": 0.46, "r²SCAN+rVV10 with spin–orbit coupling": 0.69, "G₀W₀ from r²SCAN, on HSE06's structure": 1.74}, "valence_band_from_the_vacuum_eV": {"HSE06": -6.18, "screened hybrid": -6.5, "r²SCAN+rVV10": -5.99, "rev-vdW-DF2": -5.76, "r²SCAN+rVV10 with spin–orbit coupling": -5.83}, "static_screening_length_in_r²SCAN+rVV10_Å": 169.1, "carriers_trapped_by_the_perfect_sheet": {"about": "In the same cells and methods, the sheet with no defect was searched for a pair of holes or of electrons that traps itself, from joined atoms and broken bonds, and in HSE06 for a single carrier, from a few distortions. A positive depth means that they are lower trapped than in the band, and a negative one that the state is metastable. No barrier to trapping was calculated, and none of this was checked against a measurement.", "states": [{"carriers": "two holes", "structure_in_HSE06": "Of the host's atoms, these have drawn together: Se–Se from 3.79 to 2.39 Å. Of the host's atoms, these have drawn apart: Se–Zr from 2.69 to 3.69 Å (×2). The sheet bends by 0.3 Å across the cell.", "transition": "(+2/0)", "above_the_valence_band_eV": {"HSE06": -0.48, "screened hybrid": -0.25, "r²SCAN+rVV10": -0.73}}]}, "formation_energy_eV_per_formula_unit": {"HSE06": -4.71, "r²SCAN+rVV10": -4.49, "rev-vdW-DF2": -3.9}}, "formation_energy_when_neutral_eV": {"caution": "Some of these results are doubtful; see the notes after them.", "from Cl₂ gas and solid Se (P3_121)": {"HSE06": -0.42, "r²SCAN+rVV10": -0.85, "rev-vdW-DF2": -1.0}, "on the two limits": "They are lower bounds, since a guest's own compounds with the host's elements may form first, which can raise them by several eV.", "Zr-rich, with Cl from Cl₂ gas": {"HSE06": -2.77, "r²SCAN+rVV10": -3.09, "rev-vdW-DF2": -2.95}, "Se-rich, with Cl from Cl₂ gas": {"HSE06": -0.42, "r²SCAN+rVV10": -0.85, "rev-vdW-DF2": -1.0}, "notes_on_the_results": {"caution": ["A carrier spreads over the cell, so this value depends on the cell's size. In r²SCAN+rVV10 it moves by +0.12 eV from Γ to the zone's boundary."]}}, "charge_with_the_Fermi_level_at_mid_gap": {"HSE06": "+1", "screened hybrid": "+1", "r²SCAN+rVV10": "+1", "rev-vdW-DF2": "+1"}, "charges_stable_within_the_gap": {"HSE06": [1, 0], "screened hybrid": [1, 0]}, "charge_transition_levels": [{"transition": "(+1/0)", "caution": "Some of these results are doubtful; see the notes after them.", "from_the_vacuum_eV": {"HSE06": -5.17, "screened hybrid": -5.19, "r²SCAN+rVV10": -5.31, "rev-vdW-DF2": -5.46, "r²SCAN+rVV10 with spin–orbit coupling": -5.31}, "above_the_valence_band_eV": {"HSE06": 1.01, "screened hybrid": 1.3, "r²SCAN+rVV10": 0.68, "rev-vdW-DF2": 0.3, "r²SCAN+rVV10 with spin–orbit coupling": 0.53}, "below_the_conduction_band_eV": {"HSE06": 0.2, "screened hybrid": 0.52, "r²SCAN+rVV10": 0.16, "rev-vdW-DF2": 0.15, "r²SCAN+rVV10 with spin–orbit coupling": 0.16}, "notes_on_the_results": {"caution": ["A carrier spreads over the cell, so this is a shallow, band-like level whose depth is mostly set by the cell's size, above all in the screened hybrid. In r²SCAN+rVV10 it moves by +0.06 eV from Γ to the zone's boundary."]}}], "agreement_of_the_methods": "HSE06, r²SCAN+rVV10 and rev-vdW-DF2 agree on the sign of the formation energy from the elements, and span 0.58 eV, or 58% of the largest. HSE06, screened hybrid, r²SCAN+rVV10 and rev-vdW-DF2 agree on its charge at mid-gap. From the vacuum, the 4 functionals' (+1/0) levels span 0.29 eV, or 24% of HSE06's gap.", "states": [{"charge": 1, "method": "HSE06", "net_spin_μB": 0, "structure": "One Cl lies 0.20 Å inwards from a site of Se, with 3 Zr at 2.74 Å.", "Bader_charges_e": ["Cl -0.75"], "one_electron_levels_in_the_gap_eV": {"HSE06": [], "r²SCAN+rVV10 with spin–orbit coupling": []}, "charge_correction_eV": 0.41, "nearest_atoms": ["Cl 0.00 0.00 1.25", "Zr 0.00 -2.32 -0.21", "Zr 2.01 1.16 -0.21", "Zr -2.01 1.16 -0.21", "Se 0.00 2.19 -1.67", "Se 1.90 -1.09 -1.67", "Se -1.90 -1.09 -1.67", "Se -1.88 3.23 1.46", "Se 3.73 0.01 1.47", "Se 1.88 3.23 1.46", "Se -3.73 0.01 1.46", "Se 1.85 -3.24 1.46", "Se -1.85 -3.24 1.46"]}, {"charge": 0, "method": "HSE06", "net_spin_μB": 1, "structure": "One Cl lies 0.20 Å inwards from a site of Se, with 3 Zr at 2.74 Å.", "Bader_charges_e": ["Cl -0.75"], "electrons_spread_over_the_cell": 1, "one_electron_levels_in_the_gap_eV": {"HSE06": [], "r²SCAN+rVV10 with spin–orbit coupling": []}, "nearest_atoms": ["Cl 0.00 0.00 1.27", "Zr 0.00 -2.32 -0.19", "Zr 2.01 1.16 -0.19", "Zr -2.01 1.16 -0.19", "Se 1.90 -1.09 -1.65", "Se 0.00 2.19 -1.65", "Se -1.90 -1.09 -1.65", "Se -1.88 3.23 1.48", "Se 1.88 3.23 1.48", "Se 1.86 -3.24 1.47", "Se -1.86 -3.24 1.47", "Se -3.74 0.01 1.47", "Se 3.74 0.01 1.47"]}], "run_times": ["r²SCAN+rVV10 single point in our DFT code (36 atoms): 15 s on 4 vCPUs (AMD EPYC).", "r²SCAN+rVV10 rough relaxations of the search, up to eight in turn, in our DFT code, 12 runs (36 atoms): 34 to 1,249 s each on 4 vCPUs (AMD EPYC, Intel Xeon).", "relaxations with a learned potential, and not DFT (36 atoms): 7 s on one shared H100.", "relaxations with the learned potential PET-MAD, and not DFT (36 atoms): 82 s on 16 vCPUs (AMD EPYC).", "r²SCAN+rVV10 single point in our DFT code, 4 runs (108 atoms): 42 to 180 s each on 16 vCPUs (AMD EPYC).", "r²SCAN+rVV10 relaxation in our DFT code, 5 runs (108 atoms): 110 to 361 s each on 16 vCPUs (AMD EPYC).", "HSE06 single point in our DFT code (108 atoms): 16 s on one H200.", "HSE06 relaxation in our DFT code, 2 runs (108 atoms): 18 to 27 s each on one H200.", "HSE06 search for a lower electronic state in our DFT code, 2 runs (108 atoms): 48 to 62 s each on one H200.", "r²SCAN+rVV10 search for a lower electronic state in our DFT code, 2 runs (108 atoms): 335 to 341 s each on 16 vCPUs (AMD EPYC).", "screened hybrid single point in our DFT code (108 atoms): 32 s on one H200.", "screened hybrid single point with a search for a lower electronic state in our DFT code, 2 runs (108 atoms): 54 to 142 s each on one H200.", "rev-vdW-DF2 single point in our DFT code (108 atoms): 57 s on 16 vCPUs (AMD EPYC).", "rev-vdW-DF2 relaxation with a search for a lower electronic state in our DFT code, 2 runs (108 atoms): 92 to 270 s each on 16 vCPUs (AMD EPYC).", "r²SCAN+rVV10 spin–orbit single point in our DFT code (108 atoms): 15 s on one H200.", "r²SCAN+rVV10 spin–orbit single point with a search for a lower electronic state in our DFT code, 2 runs (108 atoms): 26 to 42 s each on one H200."]}